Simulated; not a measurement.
{"formula": "Cr4ZnGaN2", "space_group": "P-6m2", "property": "plasma frequency and Fermi velocity", "method": {"name": "r²SCAN", "program": "The DFT code and BoltzTraP2 26.3.1", "known_error": "In our tests on 28 metals, its plasma frequencies missed the measured ones by 13% in the median and were mostly too high, most of all in the magnets Fe and FeSn, at 1.7 and 2.6 times the measured."}, "notes": ["BoltzTraP2 interpolated the bands from 504 irreducible k-points. The sums over the Fermi surface are at 300 K, without spin–orbit coupling, averaged over magnetic domains. The plasma frequency is Drude's, unscreened. All electrons are taken to have one mean free path λ, which isn't calculated. Correlations that make electrons heavier are left out.", "These are the figures of the magnetic order that is given, and can change much with that order.", "The remaining notes are on the crystal's structure and ground state.", "r²SCAN can give a metal moments that are too large, or that the real one lacks, and can choose the wrong order."], "caution": "The crystal's structure or ground state is in some doubt; see the notes after the results.", "structure": {"cell": {"a": 2.857, "c": 13.176}, "sites": [["Cr", "2g", 0, 0, 0.3418], ["Cr", "2h", "1/3", "2/3", 0.1638], ["Zn", "1a", 0, 0, 0], ["Ga", "1d", "1/3", "2/3", 0.5], ["N", "2i", "2/3", "1/3", 0.2548]], "relaxed_in": "r²SCAN", "starting_structure": "a calculated one from the Open Quantum Materials Database"}, "values": {"plasma_frequency_eV": 1.49, "rms_fermi_velocity_1e5_m_per_s": 1.44, "resistivity_times_mean_free_path_1e-16_ohm_m2": 39.5, "lowest_plasma_frequency_eV": 0.97, "highest_plasma_frequency_eV": 1.69, "resistivity_times_mean_free_path_along_best_axis_1e-16_ohm_m2": 35.0, "resistivity_times_mean_free_path_along_worst_axis_1e-16_ohm_m2": 53.0}, "ground_state": {"method": "r²SCAN", "program": "dft", "energy_above_hull_meV_per_atom": 65, "magnetic_order": "antiferromagnetic"}, "notes_on_the_results": {"notes": ["The plasma frequency is 1.69 eV in the ab plane and 0.97 along c, with a root mean square of 1.49. On their own k-mesh, these sums have 0.48 states per eV and atom at the Fermi level.", "The resistivity times λ is 35.0 × 10⁻¹⁶ Ω m² in the ab plane and 53.0 along c, with a harmonic mean of 39.5.", "The remaining notes are on the crystal's structure and ground state.", "In its magnetic order, a distortion strains the crystal by up to 2.1% and shifts atoms by up to 0.09 Å, which is averaged out in the structure that is given."]}, "run_times": {"this_property": ["r²SCAN single point with band energies, 5 runs (16 atoms, 480 k-points, spin-polarised): from 30 s (bands at 82 k-points) to 1.7 min (bands at 504 k-points) on 16 vCPUs (AMD EPYC), summing to 5.7 min.", "BoltzTraP2, band interpolation and Boltzmann transport, 3 runs (16 atoms, 12 bands): from 3 s (210 irreducible k-points) to 4 s (504 irreducible k-points) on 4 vCPUs (Intel Xeon), summing to 11 s.", "Together these used 92 vCPU-minutes."]}}